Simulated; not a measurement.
{"formula": "CaMgSi", "space_group": "Pnma", "property": "relaxed structure and ground state", "method": {"name": "RPBE", "program": "dft", "in_general": "The crystal is relaxed with density functional theory in a plane-wave PAW code, using RPBE, a GGA functional, with spin. DFT starts from a learned potential's guess (PET-MAD or PET-OMat) where that lies near the starting structure, and from the starting structure too where the guess goes far. A few collinear magnetic orders are tried wherever a moment survives, and the relaxation keeps the starting symmetry unless such an order lowers it. All this is at 0 K, for perfectly ordered crystals, without zero-point energy, spin–orbit coupling, a Hubbard U or long-range dispersion forces."}, "structure": {"cell": {"a": 7.555, "b": 4.471, "c": 8.412}, "sites": [["Ca", "4c", 0.02, 0.25, 0.1798], ["Mg", "4c", 0.1432, 0.25, 0.5629], ["Si", "4c", 0.2702, 0.25, 0.8843]], "relaxed_in": "RPBE", "starting_structure": "a measured one from the Crystallography Open Database", "before_relaxation": {"space_group": "Pnma", "cell": {"a": 7.475, "b": 4.427, "c": 8.315}, "sites": [["Ca", "4c", 0.0194, 0.25, 0.1808], ["Mg", "4c", 0.1442, 0.25, 0.5638], ["Si", "4c", 0.2707, 0.25, 0.8856]]}}, "values": {"volume_Å3_per_atom": 23.68, "density_g_per_cm3": 2.16, "formation_energy_eV_per_atom": -0.419, "band_gap_eV": 0.0, "magnetic_order": "none"}, "measured": ["Measured at an unlisted temperature: a = 7.475 Å, b = 4.427 Å and c = 8.315 Å (Whalen et al., Chemistry of Materials, 2010; COD 4000954). The relaxed volume is 3.3% larger. In the measured cell, the relaxed fractional coordinates put every atom within 0.02 Å of its measured place."], "notes_on_the_results": {"notes": ["Relaxed CaMgSi: space group Pnma, 12 atoms in the primitive cell, 23.68 Å³ per atom, 2.16 g/cm³", "Neighbours: Ca has 5 Si (1 at 3.12, 2 at 3.18 and 2 at 3.24 Å), 6 Mg (3 at 3.35, 1 at 3.50 and 2 at 3.53 Å) and 2 Ca at 3.77 Å. Mg has 4 Si (2 at 2.77, 1 at 2.85 and 1 at 2.87 Å), 2 Mg at 3.29 Å and 6 Ca (3 at 3.35, 1 at 3.50 and 2 at 3.53 Å). Si has 4 Mg (2 at 2.77, 1 at 2.85 and 1 at 2.87 Å) and 5 Ca (1 at 3.12, 2 at 3.18 and 2 at 3.24 Å).", "Formation energy: −0.419 eV per atom, from fcc Ca (space group Fm-3m), hcp Mg (space group P6_3/mmc) and Si (space group Fd-3m).", "Magnetism: no moments survive from a start with parallel spins.", "Band gap (RPBE): none, or under 0.05 eV, as the valence and conduction bands touch or nearly do. The density of states at the Fermi level, averaged over about 0.1 eV, is 0.03 per eV per atom."]}, "run_times": {"this_calculation": ["RPBE single point, 4 runs (12 atoms): from 9 s (128 k-points, spin-polarised, light settings) to 31 s (320 k-points) on 4 vCPUs, summing to 75 s.", "RPBE relaxation (12 atoms, 144 k-points, 6 steps): 14 s on 16 vCPUs (Intel Xeon).", "RPBE single point with band energies, 2 runs (12 atoms, 168 k-points): 9 s (bands at 470 k-points) and 10 s (bands at 170 k-points) on 16 vCPUs.", "RPBE single point with band energies (12 atoms, 168 k-points, bands at 16 k-points): 22 s on 4 vCPUs (Intel Xeon).", "Together these used 15 vCPU-minutes."]}}